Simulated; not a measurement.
{"formula": "Ru3Be17", "space_group": "Im-3", "property": "Mössbauer parameters", "of": {"nucleus": "99Ru"}, "method": {"name": "r²SCAN", "program": "dft", "known_error": "In our tests its isomer shifts missed 11 measured ones by 0.06 mm/s on average, of a range of 1.9."}, "notes": ["The parameters are for atoms at rest. Velocities are for the γ ray of 89.4 keV. The coupling is eQVzz, for the excited level's tabulated quadrupole moment Q of +231 mb (Stone, IAEA, INDC(NDS)-0833, 2021).", "The isomer shift is against Ru metal, from the density at the nucleus by a straight line that is fitted to the measured shifts of 11 sites. Four of those are complex ions, which we calculated in salts of our own choice. We haven't compared this nucleus's calculated couplings with measured ones.", "Where the asymmetry is near 1, the signs and Vzz's axis say little."], "values": {"sites": {"Ru": {"isomer_shift_mm_per_s": -0.2, "quadrupole_coupling_mm_per_s": -0.51, "Vzz_1e21_V_per_m2": -6.59, "asymmetry": 0.87, "Vzz_axis": "along ⟨100⟩"}}}, "structure": {"cell": {"a": 11.293}, "sites": [["Ru", "24g", 0, 0.1882, 0.3013], ["Be", "12d", 0.4024, 0, 0], ["Be", "12e", 0.1949, 0, 0.5], ["Be", "16f", 0.1654, 0.1654, 0.1654], ["Be", "24g", 0, 0.2316, 0.0938], ["Be", "24g", 0, 0.4046, 0.3491], ["Be", "48h", 0.1138, 0.3418, 0.2012]], "relaxed_in": "r²SCAN", "starting_structure": "a calculated one from the Materials Project"}, "ground_state": {"method": "r²SCAN", "program": "dft", "energy_above_hull_meV_per_atom": 0, "magnetic_order": "none"}, "notes_on_the_results": {"notes": ["By Löwdin's projections, Ru's d orbitals hold 7.24 electrons, and dxy + dx²−y² − (dxz + dyz)/2 − dz² is −0.05, with z along the axis of Vzz. These counts move charge from anions to cations, so they compare only between sites with like neighbours, and to about 0.03 electron. A positive imbalance makes Vzz more positive, but uneven p orbitals, which aren't counted, often outweigh it."]}, "run_times": {"this_property": ["r²SCAN single point with electric field gradients, 2 runs (80 atoms): 12 s (5×5×5 k-mesh) and 21 s (6×6×6 k-mesh) on 16 vCPUs (AMD EPYC).", "r²SCAN single point (80 atoms, 5×5×5 k-mesh): 31 s on 16 vCPUs (AMD EPYC).", "Together these used 17 vCPU-minutes."]}}